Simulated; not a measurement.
{"formula": "Ag2TeSe3", "space_group": "Cc", "property": "Bader charges", "method": {"name": "r²SCAN+rVV10, with Bader's analysis of the density", "program": "our DFT code", "known_error": "In our tests on over 100 crystals, our DFT code's and VASP's mean charges of an element differed by 0.01 e in the median, and by about 0.3 e at most, in perchlorates, where our DFT code's match a calculation with all the electrons."}, "notes": ["A Bader charge is not an oxidation state: in a salt it's usually smaller, and in an alloy it also counts how the atoms share the space.", "Our own script averages the atoms' charges, and gives any maximum of the density on a bond between two like atoms of a non-metal or metalloid to those atoms.", "Electrons between the atoms, as in an electride, count as an atom's unless the density has a maximum there.", "The values leave out spin–orbit coupling.", "The remaining notes are on the crystal's structure and ground state.", "r²SCAN+rVV10 puts Cu's and Ag's filled d levels too high, so such a compound's gap is typically 0.6 to 1.1 eV too narrow, and can close."], "caution": "The crystal's structure or ground state is in some doubt; see the notes after the results.", "structure": {"cell": {"a": 6.919, "b": 12.022, "c": 7.983, "beta": 124.62}, "sites": [["Ag", "4a", 0, 0.003, 0], ["Ag", "4a", -0.0092, 0.3349, 0.5084], ["Te", "4a", 0.0079, 0.33, 0.014], ["Se", "4a", 0.4813, 0.3443, 0.2291], ["Se", "4a", 0.4883, -0.0056, 0.2264], ["Se", "4a", 0.4897, 0.3229, 0.7483]], "relaxed_in": "r²SCAN+rVV10", "starting_structure": "a calculated one from the Alexandria database"}, "values": {"mean_charges_e": {"Ag": 0.39, "Te": 0.75, "Se": -0.51}, "mean_basin_volumes_Å3": {"Ag": 19.3, "Te": 23.3, "Se": 24.9}}, "ground_state": {"method": "r²SCAN+rVV10", "program": "our DFT code", "energy_above_hull_meV_per_atom": 4, "magnetic_order": "none"}, "notes_on_the_results": {"notes": ["The remaining notes are on the crystal's structure and ground state.", "The crystal's relaxation moved far from the starting structure."]}, "run_times": {"this_property": ["Our DFT code, r²SCAN+rVV10 single point with Bader charges (12 atoms, 7×7×7 k-mesh): 45 s on 16 vCPUs (AMD EPYC)."]}}